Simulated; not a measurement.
{"formula": "KUTaS6", "space_group": "P312", "property": "band gap", "method": {"name": "HSE06, without phonons or spin–orbit coupling, but for the values that name the coupling", "program": "dft", "known_error": "In our three tests on gaps that end in an empty f level, HSE06 without spin–orbit coupling lay 0 to 1.1 eV above the measured optical gap."}, "notes": ["The change that spin–orbit coupling makes to the gap is from HSE06 made self-consistent with it."], "structure": {"cell": {"a": 6.481, "c": 6.747}, "sites": [["K", "1a", 0, 0, 0], ["U", "1d", "1/3", "2/3", 0.5], ["Ta", "1f", "2/3", "1/3", 0.5], ["S", "6l", 0.3883, 0.012, 0.2847]], "relaxed_in": "r²SCAN+rVV10", "starting_structure": "a calculated one from the Alexandria database"}, "values": {"band_gap_eV": 1.73, "gap_type": "indirect", "valence_top_at": "K", "conduction_bottom_at": "M", "least_direct_gap_eV": 1.78, "least_direct_gap_at": "K", "band_gap_with_spin_orbit_eV": 1.52, "gap_type_with_spin_orbit": "direct, or nearly so", "least_direct_gap_with_spin_orbit_eV": 1.52}, "ground_state": {"method": "r²SCAN+rVV10", "program": "dft", "energy_above_hull_meV_per_atom": 92, "band_gap_eV": 1.16, "band_gap_with_spin_orbit_eV": 0.9, "magnetic_order": "none"}, "run_times": {"this_property": ["HSE06 single point with band energies, 2 runs (9 atoms): 38 s (3×3×3 k-mesh, bands at 2 k-points) and 3.1 min (81 k-points, bands at 4 k-points) on 16 vCPUs (Intel Xeon).", "HSE06+SOC single point with band energies (9 atoms, 3×3×3 k-mesh, bands at 2 k-points): 2.7 min on 16 vCPUs (Intel Xeon).", "Together these used 1.7 vCPU-hours."]}}